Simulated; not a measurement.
{"title": "On bare wurtzite ZnO(10-10), one Zn atom takes 2 Cl and then 1 N₂H₄", "sort": "ligand addition", "process": "A model of a step in thermal atomic layer etching. Materials and reagents are varied systematically, so this pair needn't be a known or workable etch.", "surface": "bare wurtzite ZnO(10-10). The reacting atom is one of the top Zn atoms, chosen for its low coordination. It starts with 3 O as neighbours.", "notation": "Each energy is that of its equation's right side less the left, so it's negative where energy is released. What isn't in square brackets is a gas.", "series": [{"series": "On oxides, a metal atom takes 2 Cl and then 1 N₂H₄", "what_changes": "the surface", "here": "bare wurtzite ZnO(10-10)"}, {"series": "On bare wurtzite ZnO(10-10), one Zn atom takes 2 Cl and then 1 of a neutral base", "what_changes": "the ligand", "here": "N₂H₄"}, {"series": "On bare wurtzite ZnO(10-10), one Zn atom takes 2 Cl and then one N₂H₄ after another", "what_changes": "their number", "here": 1}], "method": {"slab": "The slab was cut from the bulk crystal, with 4 bilayers, of which the lowest 2 are held. Its back is bare and relaxed. For this record DFT relaxed all but the 64 held atoms of the slab's 128 (Zn₆₄O₆₄), in a periodic cell of 12.23 by 12.23 Å at 116° (1.34 nm²) that is 30 Å high.", "dft": "Plane-wave PAW DFT in our DFT code, with a cutoff of 570 eV (around which the plane waves fade out), the Γ point alone, Gaussian smearing of 0.02 eV and a dipole correction. Each gas is one molecule in a box, at the same cutoff. Structures were converged on r²SCAN+rVV10's own forces, to 0.03 eV/Å unless a doubt says otherwise, by our optimiser, in which a learned potential only chooses the next point. Each energy is then a single point with a search for lower electronic states, magnetic ones included. The values in HSE06-D3(BJ), rev-vdW-DF2, RPBE and ωB97M-V are such single points on r²SCAN+rVV10's structures, and not those methods' own minima or saddles. RPBE has no dispersion term, so can put a state that dispersion binds, as it does a large adsorbed molecule, far too high. The values on a finer k-mesh are single points on the same structures.", "search": "Each changed surface was searched with the potential PET-MAD-S 1.6, learned from r²SCAN without spin, with D3(BJ) added, in 480 to 864 relaxations from random starts, short hot dynamics, ligands placed anew, hops of anions and hops of protons. Only forms in which every ligand is whole and bonded to the reacting atom, and no other metal atom has moved by over 1.6 Å, were counted. Those counts include a deeper search, from new starts and with more moves of anions, for the surface with 2 Cl on its Zn atom and 2 H on its O atoms, the surface with 2 Cl and 1 N₂H₄ on its Zn atom and 2 H on its O atoms and the surface without its Zn atom and with 2 H in its place. Some of its starts had the Cl and OH where other ligands' searches had put them. The vacancy was also searched without the limit on moves, which gained 0.1 eV at most. Molecules' shapes and spins were searched with the learned potential OrbMol-v2. DFT relaxed the lowest one or few of each, and its own lowest is given. A lower form may exist.", "crystal": "The bulk crystal is ZnO in the space group P6_3mc, relaxed in r²SCAN+rVV10, with a 7×7×4 mesh of k-points."}, "known_errors": ["This sort of step hasn't been checked against measurements on surfaces.", "A search with twice the effort and another seed led DFT to a form of one of the changed surfaces over 0.1 eV lower in 11 of 46 repeated cases (by up to 1.33 eV). Those repeats were made without any deeper search. On halides, slabs with 1.5 to 2.1 times the atoms changed 12 cases' energies by 0.076 eV on average (2.1% of their mean size), and by at most 0.22. VASP, on the same structures and where it found the same total moments, changed 26 cases' energies by 0.035 eV on average (1.3% of their mean size), and by at most 0.18. A finer k-mesh changed 24 cases' energies by 0.007 eV on average (0.2% of their mean size), and by at most 0.08.", "With two or more ligands on the atom, one search alone can miss a far lower form. ", "Molecules and crystals passed our check of the changes between like cases, against measured or tabulated enthalpies, which include the vibrations that these energies lack. r²SCAN+rVV10's mean errors, with their shares of the enthalpies' mean size, were 0.17 eV (5%) for 19 sublimations of halides, 0.10 eV (9%) for 13 gaseous dimers and adducts, 0.31 eV (33%) for 9 gas reactions that each exchange two to four F for Cl (half of it from InF₃ alone) and 0.33 eV (35%) for 4 reactions that form gaseous acetylacetonates. In the first two groups its values mostly lie above the enthalpies. On r²SCAN+rVV10's structures the four shares were 4, 8, 50 and 52% in HSE06-D3(BJ); 11, 10, 39 and 46% in rev-vdW-DF2; 43, 42, 41 and 53% in RPBE; 4, 5, 35 and 24% in ωB97M-V.", "Energies are electronic ones, extrapolated to no smearing, with no zero-point, thermal or entropy terms and no spin–orbit coupling. They hold for this slab and coverage, and the slab's size wasn't varied for this case.", "These are differences between minima. No barrier was calculated, nor any decomposition of the ligands, and each gas is the one written molecule, though some would condense or form larger ones."], "values": [{"quantity": "energy to take up the last ligand", "definition": "[the surface with 2 Cl on its Zn atom and 2 H on its O atoms] + N₂H₄ → [the surface with 2 Cl and 1 N₂H₄ on its Zn atom and 2 H on its O atoms]", "eV": {"r²SCAN+rVV10": -1.84, "HSE06-D3(BJ)": -1.78, "rev-vdW-DF2": -1.7, "RPBE": -0.9, "ωB97M-V": -1.75, "r²SCAN+rVV10 on a finer k-mesh": -1.83}, "agreement": "The 4 methods with dispersion agree on the sign, and span 0.14 eV, or 8% of r²SCAN+rVV10's value. RPBE, without dispersion, has the same sign as r²SCAN+rVV10."}, {"quantity": "energy for the atom to leave with its ligands", "definition": "[the surface with 2 Cl and 1 N₂H₄ on its Zn atom and 2 H on its O atoms] → [the surface without its Zn atom and with 2 H in its place] + ZnCl₂(N₂H₄)", "eV": {"r²SCAN+rVV10": 3.87, "HSE06-D3(BJ)": 3.86, "rev-vdW-DF2": 3.32, "RPBE": 1.69, "ωB97M-V": 3.82, "r²SCAN+rVV10 on a finer k-mesh": 3.86}, "agreement": "The 4 methods with dispersion agree on the sign, and span 0.55 eV, or 14% of r²SCAN+rVV10's value. RPBE, without dispersion, has the same sign as r²SCAN+rVV10."}, {"quantity": "energy of the whole removal from this site", "definition": "[the starting surface] + 2 HCl + N₂H₄ → [the surface without its Zn atom and with 2 H in its place] + ZnCl₂(N₂H₄)", "eV": {"r²SCAN+rVV10": -2.2, "HSE06-D3(BJ)": -2.19, "rev-vdW-DF2": -2.15, "RPBE": -2.27, "ωB97M-V": -2.24, "r²SCAN+rVV10 on a finer k-mesh": -2.19}, "agreement": "The 4 methods with dispersion agree on the sign, and span 0.09 eV, or 4% of r²SCAN+rVV10's value. RPBE, without dispersion, has the same sign as r²SCAN+rVV10."}, {"quantity": "energy of the whole removal from the bulk crystal", "definition": "[one Zn atom's share of the bulk crystal] + 2 HCl + N₂H₄ → ZnCl₂(N₂H₄) + H₂O", "eV": {"r²SCAN+rVV10": -0.96, "HSE06-D3(BJ)": -1.03, "rev-vdW-DF2": -1.05, "RPBE": -1.51, "ωB97M-V": -0.98}, "agreement": "The 4 methods with dispersion agree on the sign, and span 0.09 eV, or 9% of r²SCAN+rVV10's value. RPBE, without dispersion, has the same sign as r²SCAN+rVV10."}], "notes": ["With 2 Cl, a ligand is mainly bonded to a neighbouring Zn atom.", "In the search for the surface with 2 Cl and 1 N₂H₄ on its Zn atom and 2 H on its O atoms, the learned potential met a form 0.64 eV below its own lowest, in which a ligand was no longer bonded to the reacting atom, and which DFT didn't calculate. That form was passed over, so the state may be metastable.", "With 2 Cl and 1 N₂H₄, 1 of the surface's own O has changed site. That state's energy includes this, on which the methods can differ much.", "With 2 Cl and 1 N₂H₄, a ligand is mainly bonded to a neighbouring Zn atom."], "states": {"about": "All of these are r²SCAN+rVV10's, unless a key names another method. An atom's number is its place in the cell, and a bonded neighbour is any atom within about 1.3 times the sum of the covalent radii. A slab's gap and edges are those of the whole thin slab at its k-points, surface states and underside included, so they aren't the material's own. Where a molecule has no bound empty level, its LUMO is a state of its box. The dipole is the whole cell's, and is positive where its positive end is on top. Numbers differ from state to state. Positions are those of the reacting atom, its ligands and their bonded neighbours, or of the atoms around a vacancy, with the vacuum along +z.", "each": [{"state": "the starting surface", "formula": "Zn₆₄O₆₄", "bonded_neighbours_Å": {"Zn115": "O123 1.84, O107 1.91, O110 1.91"}, "bonds_that_tie_it_to_the_surface_Å": {"Zn115": [1.84, 1.91, 1.91]}, "bader_charges_e": {"Zn115": 1.25}, "gap_eV": {"r²SCAN+rVV10": 1.26, "HSE06-D3(BJ)": 2.55}, "band_edges_from_the_vacuum_eV": {"r²SCAN+rVV10": {"highest_filled": -5.91, "lowest_empty": -4.65}, "HSE06-D3(BJ)": {"highest_filled": -6.72, "lowest_empty": -4.17}}, "dipole_e_Å": -0.02, "positions_Å": "O107 -3.77 9.94 14.35; O110 -5.47 7.20 14.35; Zn115 -3.92 8.13 14.97; O123 -2.39 7.18 15.32"}, {"state": "the surface with 2 Cl on its Zn atom and 2 H on its O atoms", "formula": "Zn₆₄H₂O₆₄Cl₂", "other_starts_relaxed_by_dft_lie_higher_by_eV": [0.0, 0.19, 0.19], "bonded_neighbours_Å": {"Zn115": "O110 1.98, O107 2.01, O123 2.13, Cl131 2.35, Cl129 2.73", "H130": "O123 0.97", "H132": "O126 0.97"}, "bonds_that_tie_it_to_the_surface_Å": {"Zn115": [1.98, 2.01, 2.13]}, "ligands'_bonds_to_metal_atoms_Å": ["Cl: Cl129–Zn115 2.73, Cl129–Zn118 2.23", "Cl: Cl131–Zn115 2.35, Cl131–Zn116 2.36"], "rise_from_its_starting_place_Å": 0.56, "bader_charges_e": {"Zn115": 1.3, "Cl129": -0.65, "Cl131": -0.62, "sum over the ligands": -1.27}, "gap_eV": {"r²SCAN+rVV10": 1.3, "HSE06-D3(BJ)": 2.59}, "dipole_e_Å": -0.31}, {"state": "the surface with 2 Cl and 1 N₂H₄ on its Zn atom and 2 H on its O atoms", "formula": "Zn₆₄N₂H₆O₆₄Cl₂", "other_starts_relaxed_by_dft_lie_higher_by_eV": [0.0, 0.0, 0.0], "bonded_neighbours_Å": {"Zn115": "O110 1.94, O107 1.99, N130 2.10, Cl138 2.64", "H136": "O123 0.96", "H137": "O126 1.03"}, "bonds_that_tie_it_to_the_surface_Å": {"Zn115": [1.94, 1.99]}, "ligands'_bonds_to_metal_atoms_Å": ["Cl: Cl129–Zn115 2.80, Cl129–Zn118 2.25", "N₂H₄: N130–Zn115 2.10, N131–Zn116 2.12", "Cl: Cl138–Zn99 2.36, Cl138–Zn102 2.34, Cl138–Zn115 2.64"], "rise_from_its_starting_place_Å": 0.5, "bader_charges_e": {"Zn115": 1.3, "Cl129": -0.68, "N130": -0.74, "Cl138": -0.65, "sum over the ligands": -1.15}, "gap_eV": {"r²SCAN+rVV10": 1.33, "HSE06-D3(BJ)": 2.62}, "band_edges_from_the_vacuum_eV": {"r²SCAN+rVV10": {"highest_filled": -5.3, "lowest_empty": -3.97}, "HSE06-D3(BJ)": {"highest_filled": -6.17, "lowest_empty": -3.55}}, "dipole_e_Å": 0.45, "positions_Å": "Zn99 -0.99 8.38 14.39; Zn102 -2.76 5.40 14.34; O107 -3.79 9.95 14.32; O110 -5.45 7.21 14.33; Zn115 -4.64 8.57 15.46; Zn116 -2.36 10.90 15.29; Zn118 -5.76 5.60 15.45; O123 -2.38 3.53 16.83; O126 -4.15 4.42 15.30; Cl129 -5.68 6.78 17.36; N130 -4.24 9.69 17.20; N131 -3.65 10.99 16.96; H132 -3.59 9.13 17.74; H133 -5.11 9.77 17.72; H134 -3.36 11.40 17.85; H135 -4.37 11.63 16.53; H136 -2.54 3.04 17.64; H137 -3.59 4.12 16.12; Cl138 -2.42 7.18 15.82"}, {"state": "N₂H₄", "formula": "N₂H₄", "other_starts_relaxed_by_dft_lie_higher_by_eV": [0.12], "bader_charges_e": {"N1": -0.69}}, {"state": "the surface without its Zn atom and with 2 H in its place", "formula": "Zn₆₃H₂O₆₄", "other_starts_relaxed_by_dft_lie_higher_by_eV": [0.09, 0.2], "bonded_neighbours_Å": {"H128": "O122 0.96", "H129": "O110 0.98", "O107": "Zn115 1.88, Zn104 1.93, Zn83 1.93", "O110": "H129 0.98, Zn117 1.96, Zn103 2.04, Zn86 2.06", "O122": "H128 0.96, Zn102 1.93, Zn99 1.94"}, "gap_eV": {"r²SCAN+rVV10": 1.29, "HSE06-D3(BJ)": 2.58}, "dipole_e_Å": 0.09, "positions_Å": "O107 -3.80 9.80 14.37; O110 -5.43 7.28 14.33; O122 -2.07 6.98 15.39; H128 -2.56 7.30 16.15; H129 -4.73 7.89 14.66"}, {"state": "ZnCl₂(N₂H₄)", "formula": "ZnN₂H₄Cl₂", "other_starts_relaxed_by_dft_lie_higher_by_eV": [0.0], "bonded_neighbours_Å": {"Zn1": "N4 2.10, Cl2 2.11, Cl3 2.12"}, "bader_charges_e": {"Zn1": 1.13, "Cl2": -0.63, "Cl3": -0.63, "N4": -0.75}, "homo_lumo_gap_eV": {"r²SCAN+rVV10": 5.88, "HSE06-D3(BJ)": 6.47}, "positions_Å": "Zn1 7.72 9.21 7.40; Cl2 8.02 11.15 8.16; Cl3 6.97 7.96 5.86; N4 8.43 7.85 8.84; N5 8.89 6.63 8.24; H6 9.21 8.29 9.33; H7 7.69 7.70 9.53; H8 8.76 5.86 8.89; H9 8.31 6.47 7.43"}, {"state": "HCl", "formula": "HCl", "bonded_neighbours_Å": {"H1": "Cl2 1.28"}, "bader_charges_e": {"H1": 0.29, "Cl2": -0.29}}, {"state": "H₂O", "formula": "H₂O", "bonded_neighbours_Å": {"H1": "O2 0.96"}, "bader_charges_e": {"H1": 0.57, "O2": -1.14}}]}, "run_times": ["r²SCAN+rVV10 relaxation in our DFT code, with the learned potential PET-MAD choosing the steps, 15 runs (128 to 138 atoms): 30 to 249 s each on 16 vCPUs (AMD EPYC, Intel Xeon).", "r²SCAN+rVV10 single point in our DFT code, with a search for lower electronic states, 20 runs (128 to 138 atoms): 63 to 1,532 s each on 16 vCPUs (AMD EPYC, Intel Xeon).", "search for low forms with the learned potential PET-MAD and D3(BJ), 19 runs (129 to 156 atoms): 736 to 4,047 s each on 16 vCPUs (AMD EPYC, Intel Xeon).", "search for low forms with the learned potential PET-MAD and D3(BJ), 3 runs (128 to 129 atoms): 1,437 to 2,413 s each on 32 vCPUs (AMD EPYC).", "rev-vdW-DF2 single point in our DFT code, with a search for lower electronic states, 5 runs (128 to 138 atoms): 40 to 75 s each on 16 vCPUs (AMD EPYC).", "RPBE single point in our DFT code, with a search for lower electronic states, 5 runs (128 to 138 atoms): 31 to 127 s each on 16 vCPUs (AMD EPYC, Intel Xeon).", "HSE06-D3(BJ) single point in our DFT code, with a search for lower electronic states, 3 runs (128 to 132 atoms): 13 to 17 s each on one H200.", "ωB97M-V single point in our DFT code, with a search for lower electronic states (128 atoms): 30 s on one H100.", "ωB97M-V single point in our DFT code, with a search for lower electronic states, 3 runs (129 to 132 atoms): 30 to 36 s each on one H200.", "HSE06-D3(BJ) single point in our DFT code, with a search for lower electronic states (138 atoms): 309 s on 16 vCPUs (AMD EPYC).", "ωB97M-V single point in our DFT code, with a search for lower electronic states (138 atoms): 2,140 s on 16 vCPUs (Intel Xeon).", "search for a molecule's low forms with the learned potential OrbMol-v2, 4 runs (2 to 9 atoms): 8 to 34 s each on 8 vCPUs (AMD EPYC).", "r²SCAN+rVV10 relaxation of a molecule in our DFT code, with the learned potential OrbMol-v2 choosing the steps, 6 runs (2 to 9 atoms): 13 to 78 s each on 16 vCPUs (AMD EPYC, Intel Xeon).", "r²SCAN+rVV10 single point of a molecule in our DFT code, with a search for lower electronic states, 10 runs (2 to 9 atoms): 27 to 125 s each on 8 vCPUs (AMD EPYC, Intel Xeon).", "rev-vdW-DF2 single point of a molecule in our DFT code, with a search for lower electronic states, 4 runs (2 to 9 atoms): 18 to 105 s each on 8 vCPUs (AMD EPYC, Intel Xeon).", "RPBE single point of a molecule in our DFT code, with a search for lower electronic states, 4 runs (2 to 9 atoms): 9 to 55 s each on 8 vCPUs (AMD EPYC, Intel Xeon).", "HSE06-D3(BJ) single point of a molecule in our DFT code, with a search for lower electronic states, 3 runs (2 to 6 atoms): 17 to 21 s each on 8 vCPUs (AMD EPYC).", "ωB97M-V single point of a molecule in our DFT code, with a search for lower electronic states, 3 runs (2 to 6 atoms): 60 to 74 s each on 8 vCPUs (AMD EPYC).", "HSE06-D3(BJ) single point in our DFT code, with a search for lower electronic states (129 atoms): 26 s on one H100.", "HSE06-D3(BJ) single point of a molecule in our DFT code, with a search for lower electronic states (9 atoms): 67 s on 16 vCPUs (Intel Xeon).", "ωB97M-V single point of a molecule in our DFT code, with a search for lower electronic states (9 atoms): 167 s on 16 vCPUs (Intel Xeon).", "r²SCAN+rVV10 single point of the bulk crystal in our DFT code, with a search for lower electronic states (4 atoms): 4 s on 16 vCPUs (AMD EPYC).", "rev-vdW-DF2 single point of the bulk crystal in our DFT code, with a search for lower electronic states (4 atoms): 4 s on 16 vCPUs (AMD EPYC).", "RPBE single point of the bulk crystal in our DFT code, with a search for lower electronic states (4 atoms): 4 s on 16 vCPUs (AMD EPYC).", "HSE06-D3(BJ) single point of the bulk crystal in our DFT code, with a search for lower electronic states (4 atoms): 14 s on one H200.", "ωB97M-V single point of the bulk crystal in our DFT code, with a search for lower electronic states (4 atoms): 14 s on one H100."]}